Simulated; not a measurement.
{"formula": "LiZn(CO3)(OH)", "space_group": "Pmn2_1", "property": "piezoelectric response", "method": {"name": "r²SCAN, from the Berry phases and stresses of strained cells, the Born charges and the vibrations at Γ, at 0 K", "program": "dft", "known_error": "In our tests of r²SCAN on three crystals like wurtzite, d₃₃ was 2 to 20% from the measured one, and a soft crystal's coefficients, or those whose electrons' and atoms' parts largely cancel, can be much further off."}, "notes": ["The H nuclei's zero-point motion is left out, and can change the response greatly where a hydrogen bond is short or a group of atoms turns easily.", "The coefficients are the independent ones of one domain, in Voigt's notation, with x along a and y in the plane of a and b. e is for a held strain, and d for a free crystal. Both change sign in the inverted crystal.", "The remaining notes are on the crystal's structure and ground state.", "The gap in r²SCAN is typically 20 to 30% too narrow, by our tests."], "structure": {"cell": {"a": 3.305, "b": 5.292, "c": 9.531}, "sites": [["Li", "2a", 0, 0.1668, 0], ["Zn", "2a", 0, 0.4295, 0.338], ["H", "2a", 0, 0.6283, 0.029], ["C", "2a", 0, 0.9413, 0.2715], ["O", "2a", 0, 0.1485, 0.1996], ["O", "2a", 0, 0.5258, 0.9436], ["O", "2a", 0, 0.728, 0.2079], ["O", "2a", 0, 0.9549, 0.4061]], "relaxed_in": "r²SCAN", "starting_structure": "a calculated one from the Open Quantum Materials Database"}, "values": {"largest_longitudinal_e_C_per_m2": 0.51, "largest_longitudinal_d_pC_per_N": 6.4, "largest_shear_d_pC_per_N": 10.4, "size_of_hydrostatic_d_pC_per_N": 2.6, "largest_longitudinal_g_mV_m_per_N": 103, "largest_thickness_coupling_k2_percent": 4.0, "largest_shear_thickness_coupling_k2_percent": 5.0, "largest_clamped_film_e31f_C_per_m2": 0.67, "largest_harvesting_figure_GPa": 10.8, "e_C_per_m2": {"e15": -0.05, "e24": -0.25, "e31": 0.09, "e32": -0.75, "e33": -0.17}, "d_pC_per_N": {"d15": -8.3, "d24": -10.4, "d31": 3.3, "d32": -6.6, "d33": 0.7}, "elastic_constants_GPa": {"C11": 78.8, "C12": 29.8, "C13": 35.8, "C22": 134, "C23": 55.9, "C33": 120, "C44": 23.6, "C55": 5.5, "C66": 7.5}}, "ground_state": {"method": "r²SCAN", "program": "dft", "energy_above_hull_meV_per_atom": 0, "magnetic_order": "none"}, "notes_on_the_results": {"notes": ["The longitudinal e is largest in size along (x, y, z) = (0.00, 0.79, 0.62), at −0.51 C/m². Of that, +0.33 comes from the electrons with the atoms held, and −0.84 from the atoms' shifts.", "A plate's most nearly longitudinal thickness vibration has a coupling k² of up to 4.0%, with the plate's normal along (x, y, z) = (0.00, 0.73, 0.68). Along it, the static permittivity with the cell held is 6.3, and the stiffness against stretching is 116 GPa. A shear thickness vibration's k² is up to 5.0%, with the normal along (x, y, z) = (0.00, 0.43, 0.90). Its motion is along (x, y, z) = (0.00, 0.91, −0.42), with an e of 0.28 C/m² in size and a stiffness at zero field of 30.8 GPa. The static permittivity along that normal is 5.2.", "In a film that its substrate holds in the plane, the transverse coefficient e₃₁,f, which is the charge on its faces for a stretch in the plane, is up to 0.67 C/m² in size, with the film's normal along c. With that normal, e₃₁,f is −0.67 C/m² for a stretch along (x, y, z) = (0.00, 1.00, 0.00), against +0.14 for one across that. Of the −0.67, +0.44 comes from the electrons with the atoms held, and −1.11 from the atoms' shifts, to which the vibration at 216 cm⁻¹ (43% O, 42% Zn and 12% C, by kinetic energy) gives −0.58. The harvesting figure e₃₁,f²/ε is up to 10.8 GPa, with the normal along c, where the film's relative permittivity is 4.7.", "In size, the largest longitudinal d is 6.4 pC/N, along (x, y, z) = (0.00, 0.82, 0.57). The largest voltage coefficient g of a plate with electrodes on its faces, which is d over the free crystal's permittivity, both along its normal, is 103 mV m/N, along (x, y, z) = (0.00, 0.79, 0.62). The largest shear coefficient of any cut is 10.4 pC/N in size, with the field along b, and the shear in a plane that contains the field. The hydrostatic coefficient, which is the polarisation that an equal pressure on all sides gives, is 2.6 pC/N in size. For a field along the polar axis, in whichever sense gives the larger result, the least of the three principal strain coefficients is −3.3 pC/N."]}, "run_times": {"this_property": ["r²SCAN DFPT Γ-point phonons, permittivity and Born charges with their ground state (16 atoms, 60 k-points, further k-points of its own for the field's response): 35 s on 16 vCPUs (AMD EPYC).", "r²SCAN single point with Berry-phase polarisation, 7 runs (16 atoms, 120 k-points): 12 to 16 s each on 4 vCPUs (AMD EPYC), summing to 99 s.", "Together these used 16 vCPU-minutes."]}}